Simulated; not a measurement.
{"formula": "SrScIn2", "space_group": "Pmma", "property": "optical response and colour of a metal", "method": {"name": "r²SCAN", "program": "dft", "known_error": "In our tests on 21 metals, its reflectance near 633 nm missed the measured one by 4 percentage points in the median, but by 19 to 28 in copper, TiN and AuAl₂, and in an earlier test by 38 in VN."}, "notes": ["The spectrum is that of independent particles, without local fields or spin–orbit coupling. The free electrons' damping isn't calculated, but taken as 0.1 eV. The transitions between bands are smeared by 0.1 eV, and their lifetimes, which would smooth peaks and dips, are left out.", "A reflectance is a flat surface's at normal incidence, and the colour is that of its mirror reflection in daylight. They and ε are means over polarisations. The film is free-standing and has that mean ε, and the sunlight is AM1.5G. The sphere is far smaller than the wavelength, and a value for a range is a mean over photon energy.", "The lowest plasmon is taken as the first energy at which ε₁ rises through zero with an ε₂ under 2, or under 5 if that zero is sharp. The strongest peak of energy loss can lie far higher. Over 8 eV ε₁ often grazes zero, so the plasmon can be many eV wide, and another zero could have counted. Its energy hasn't been tested against measurement."], "structure": {"cell": {"a": 7.403, "b": 3.71, "c": 7.906}, "sites": [["Sr", "2e", 0.25, 0, 0.0176], ["Sc", "2e", 0.25, 0, 0.4697], ["In", "4j", 0.0297, 0.5, 0.7061]], "relaxed_in": "r²SCAN", "starting_structure": "a calculated one from the Alexandria database"}, "values": {"unscreened_plasma_energy_of_free_electrons_eV": 3.58, "least_unscreened_plasma_energy_over_polarisations_eV": 3.11, "polarisation_of_plasmon_and_onset": "along b", "lowest_plasmon_eV": 11.47, "interband_onset_eV": null, "reflectance_percent": {"450 nm": 53, "550 nm": 57, "633 nm": 54, "650 nm": 54}, "permittivity_at_633_nm": {"ε1": 0.03, "ε2": 21}, "interband_ε2": {"0.5 eV": 39, "0.75 eV": 27, "1 eV": 27, "1.25 eV": 25, "1.5 eV": 22, "2 eV": 20, "3 eV": 11, "5 eV": 6.8}, "colour_CIELAB": {"L*": 79, "a*": -2, "b*": 3, "C*": 4}, "sunlight_absorbed_by_an_opaque_piece_percent": 44, "daylight_through_a_10_nm_film_percent": 24, "width_of_hyperbolic_range_eV": 0.0, "absorption_of_a_small_sphere_in_water_um2_per_um3": {"400 to 700 nm": 18, "700 to 1350 nm": 5.7}, "mean_interband_ε2_from_800_to_2500_nm": 27}, "ground_state": {"method": "r²SCAN", "program": "dft", "energy_above_hull_meV_per_atom": 45, "magnetic_order": "none"}, "notes_on_the_results": {"notes": ["The free electrons' plasma energy is 3.58 eV (3.1 along a, 4.2 along b and 3.3 along c). The plasmon is given for light polarised along b, where the crystal conducts best. That polarisation's ε₁ first rises through zero at 1.01 eV, but with an ε₂ of 17 that is too damped to count as a plasmon. The lowest zero that is sharp, or has little loss, is the plasmon at 11.47 eV.", "For light polarised along b, the ε₂ of the transitions between bands is already over 1 at 0.3 eV, the lowest energy that is looked at, so no onset is given. A clear window, in which it stays under 1 just above the plasmon, is looked for only where the plasmon lies under 5 eV.", "At 633 nm, by axis, ε is 4.0 + 22i along a, −2.1 + 22i along b and −1.8 + 17i along c. Depending on the polarisation, it reflects 53% along a, 57% along b and 53% along c, a contrast of 5 points by the unrounded values.", "The absorption of a small sphere of it in water has no strong, clear peak between 0.5 and 5 eV, but rises to 75 μm² per μm³ by 5 eV. The sphere's plasmon needs ε₁ near −3.5 and a small ε₂.", "From 1.20 eV to 2.14 eV, ε₁ is negative for one polarisation and positive for another, and that is the widest of several such stretches. But to count as hyperbolic it has to be larger in size than ε₂ in both, and no such range is 0.05 eV wide. Within that stretch it comes nearest at 1.55 eV, where ε is 5.1 + 23i along a, 5.7 + 22i along b and −5.7 + 22i along c."]}, "run_times": {"this_property": ["r²SCAN single point with independent-particle optics (8 atoms, 300 k-points, 150-point k-mesh for the optics, 130 bands, k·p interpolation between the k-points): 86 s on 4 vCPUs (Intel Xeon)."]}}